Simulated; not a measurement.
{"material": "amorphous SiO₂/largely crystalline HfO₂ with an oxide layer of 75% In and 25% La", "family": "dipole layers between amorphous silica and largely crystalline hafnia", "design": {"dopant": "La", "codopant": "In", "share": 75}, "added_cations_1e14_per_cm2": {"In": 5.44, "La": 1.81}, "method": "Learned potentials made this structure. NEP89 quenched the two films, and PET-MAD relaxed them, and then, with every mass set to 25 u, melted the middle of the stack at 5000 K, held it at 3200 K for 4.5 ps, cooled it to 1400 K in 9 ps and then to 100 K, and relaxed it. r²SCAN at 500 eV (PAW, Γ point, dipole correction) then relaxed it for up to 12 steps, towards 0.12 eV/Å. Atoms tagged 0 stayed where the potentials put them, and those tagged 2 moved as one body. The undoped stacks' and crystalline oxides' values were calculated beforehand in the DFT code, with the same PAW files. A threshold shift is the vacuum step of a blank, which is the same stack with a layer of HfO₂, less this stack's.", "check_against_measurements": "This method missed its check: for six elements, differences between mean shifts were 0.32 V off, where 0.25 was allowed and predicting no change gives 0.44. That supports a large change's direction, and not its size. The other quantities are unchecked. No measured shift was compared for In.", "limits": "There is no silicon channel, gate metal or fixed charge, and the layer was put at the interface by hand. The potentials have no explicit long-range electrostatics. PET-MAD's energies favour large dipoles more than r²SCAN's do, so it probably exaggerates differences between layers. The slab's free faces can set its gap. The melt's height is fixed by an assumed volume for each oxide, which the added thickness mostly repeats.", "note": "This is one small glass. Its step scatters from glass to glass by 0.6 to 1.2 V, depending on the layer, so only the mean of many is a prediction. A state's shares are as the DFT code divides it among the atoms, and another division would give other shares.", "zero_of_the_shifts": "The blank only adds HfO₂ to HfO₂, which should shift nothing, yet its vacuum step lies 0.26 ± 0.05 V from that of the stack with no layer, for an unknown cause. So the zero of these shifts is unsure by about that much, and those from the blank were mostly more negative than the measured ones. This layer's mean shift is negative from the blank and positive from the stack with no layer, so the calculation doesn't show which way it moves a threshold.", "threshold_shift_of_all_cells_V": {"mean": -0.252, "standard_error": 0.069, "cells": 127, "mean_from_the_stack_with_no_layer": 0.016}, "r2SCAN": {"vacuum_step_hafnia_less_silica_eV": -0.865, "slab_gap_eV": 3.477, "highest_filled_state_shares": {"O": 0.95, "Si": 0.01, "Hf": 0.01, "In": 0.02, "La": 0.01}, "lowest_empty_state_shares": {"O": 0.57, "Si": 0.04, "Hf": 0.06, "In": 0.3, "La": 0.03}, "threshold_shift_V": -0.685, "largest_force_left_eV_per_angstrom": 0.061, "dopants": {"In": {"effective_coordination_number": 4.73, "oxygen_bond_angstrom": 2.121, "share_of_its_oxygens_on_Si": 0.38, "share_of_its_oxygens_on_Hf": 0.58}, "La": {"effective_coordination_number": 5.68, "oxygen_bond_angstrom": 2.447, "share_of_its_oxygens_on_Si": 0.5, "share_of_its_oxygens_on_Hf": 0.58}}, "Si_O_Si_bridges": 41, "oxygens_on_one_Si": 14, "O_O_bonds": 0}, "structure_from_the_learned_potentials": {"cell_angstrom": [10.5, 10.5, 29.0], "elements": "O O Si O O O O O O O Si O O O Si Si O O Si Si O O Si Si O O Si O Si Si O Si Si Si Si Si O Si Si O Si O Si O O O O O Si O O O O O O Si O O O O O O O Si O O Si O O O O O Hf O O Hf O O O O O Hf Hf Hf O Hf O O O O Hf O O O Hf O O Hf Hf O O O O O O O Hf O O O Hf Hf Hf O O O O O O O O Hf O O O Hf Hf Hf O Hf O Hf O O Hf O O O O Hf Hf Hf O O In In O O In O O O In O O La O In O In O La O O", "tags": "01011101001011010000100101111100011100000000010100001111011111011111100021121221221111222221221111221121121221112112212122112112122221121122122111111111111111111111", "positions_angstrom": [[8.918, 8.432, 8.355], [2.967, 0.346, 12.169], [9.775, 1.052, 7.121], [7.632, 9.966, 10.113], [9.799, 8.539, 10.839], [5.427, 0.479, 11.16], [4.837, 8.443, 7.953], [9.955, 7.248, 13.276], [6.283, 1.078, 8.568], [0.777, 1.049, 6.534], [2.877, 9.132, 16.111], [5.702, 6.305, 5.524], [0.557, 0.616, 11.046], [5.258, 6.348, 9.934], [7.134, 6.383, 6.396], [1.336, 0.3, 12.409], [3.78, 4.45, 5.269], [2.109, 9.531, 5.409], [1.842, 8.138, 6.25], [5.511, 2.351, 7.923], [7.014, 5.648, 17.973], [2.535, 3.349, 7.223], [4.111, 5.93, 5.92], [8.331, 3.49, 10.392], [6.579, 3.515, 7.7], [0.771, 9.362, 12.837], [0.233, 1.714, 9.941], [4.306, 3.562, 12.027], [9.845, 8.664, 12.459], [8.481, 8.578, 9.9], [4.159, 5.885, 7.544], [8.142, 3.76, 7.422], [2.794, 3.078, 8.792], [0.803, 2.976, 13.493], [2.917, 4.281, 11.546], [9.137, 6.92, 14.628], [8.94, 2.442, 6.822], [2.239, 0.499, 6.107], [9.228, 8.556, 6.764], [8.087, 7.658, 5.995], [5.133, 6.892, 8.387], [8.111, 5.044, 6.397], [3.501, 2.99, 5.958], [4.367, 2.756, 8.992], [4.866, 2.257, 6.448], [9.833, 2.872, 10.676], [2.849, 6.98, 5.601], [7.538, 4.753, 11.151], [3.508, 9.333, 8.282], [3.264, 0.193, 7.388], [6.653, 6.576, 7.939], [2.259, 8.384, 7.819], [7.591, 7.34, 10.433], [2.788, 5.802, 12.052], [1.726, 3.412, 12.261], [4.108, 9.968, 11.373], [0.204, 7.961, 6.307], [2.649, 4.262, 9.924], [7.361, 2.183, 10.608], [1.476, 8.664, 15.47], [4.557, 8.759, 12.342], [0.902, 1.352, 13.548], [8.663, 4.085, 8.933], [6.699, 0.775, 10.119], [3.546, 9.622, 9.878], [6.011, 6.502, 12.412], [6.577, 6.194, 10.954], [1.666, 2.045, 9.273], [9.805, 3.549, 13.276], [9.102, 10.183, 6.512], [2.8, 1.732, 5.176], [9.939, 0.973, 8.741], [10.376, 8.145, 23.397], [8.264, 2.967, 19.44], [1.58, 5.436, 16.589], [6.876, 2.897, 23.4], [3.097, 2.938, 17.786], [1.629, 4.19, 23.772], [3.376, 1.422, 22.01], [10.498, 7.94, 17.918], [10.374, 9.396, 21.814], [3.376, 2.895, 23.398], [6.876, 1.508, 19.326], [10.421, 9.198, 19.635], [6.978, 8.499, 17.797], [8.235, 4.362, 14.088], [8.626, 1.751, 23.824], [3.376, 6.672, 22.012], [6.877, 6.672, 22.012], [8.624, 9.44, 23.772], [8.626, 5.559, 22.299], [0.172, 2.807, 17.94], [10.377, 6.674, 22.008], [1.625, 1.749, 23.822], [1.658, 1.42, 18.59], [5.577, 0.129, 20.108], [3.483, 0.447, 18.664], [7.442, 1.606, 15.529], [3.376, 8.146, 23.399], [5.126, 1.749, 23.823], [1.519, 0.089, 20.21], [7.649, 6.34, 14.274], [10.376, 1.423, 22.011], [1.54, 5.314, 19.989], [1.661, 2.83, 20.0], [5.127, 6.999, 23.824], [6.884, 4.58, 19.66], [6.875, 9.395, 21.815], [10.375, 4.146, 21.817], [8.319, 0.127, 20.006], [6.857, 8.926, 19.759], [0.004, 4.142, 16.45], [6.877, 8.144, 23.399], [1.649, 8.055, 19.852], [1.311, 3.433, 14.984], [5.122, 4.19, 23.772], [8.623, 4.192, 23.774], [8.695, 8.044, 19.846], [6.876, 1.422, 22.012], [4.984, 8.102, 19.58], [8.628, 6.999, 23.824], [5.126, 0.309, 22.299], [0.198, 0.022, 18.073], [5.475, 2.992, 19.407], [3.376, 4.146, 21.814], [3.469, 4.083, 19.588], [10.27, 3.961, 19.684], [1.625, 0.31, 22.296], [5.086, 5.331, 20.25], [5.126, 5.56, 22.299], [5.125, 9.44, 23.772], [8.625, 0.311, 22.299], [6.876, 4.144, 21.816], [3.475, 5.592, 18.239], [3.335, 9.224, 19.656], [1.624, 9.44, 23.77], [8.569, 3.361, 15.829], [8.697, 5.308, 20.265], [3.376, 9.394, 21.814], [10.376, 2.896, 23.4], [1.555, 6.56, 18.32], [1.625, 5.56, 22.299], [1.625, 6.999, 23.824], [8.853, 0.371, 15.557], [8.601, 7.015, 17.91], [5.021, 2.249, 13.378], [8.892, 8.019, 15.769], [4.42, 2.758, 15.322], [4.346, 1.391, 16.913], [10.123, 5.347, 18.134], [4.324, 5.887, 15.126], [2.945, 8.329, 17.641], [10.301, 9.562, 16.233], [8.469, 9.328, 12.978], [6.937, 2.942, 13.874], [5.111, 7.062, 17.235], [9.746, 5.547, 15.207], [3.196, 4.322, 15.928], [6.469, 1.319, 17.325], [4.118, 6.686, 13.227], [2.765, 0.254, 16.237], [6.501, 8.891, 13.898], [4.303, 8.66, 15.446], [6.007, 0.604, 14.399]]}, "structure_after_r2SCAN": {"cell_angstrom": [10.5, 10.5, 29.0], "elements": "O O Si O O O O O O O Si O O O Si Si O O Si Si O O Si Si O O Si O Si Si O Si Si Si Si Si O Si Si O Si O Si O O O O O Si O O O O O O Si O O O O O O O Si O O Si O O O O O Hf O O Hf O O O O O Hf Hf Hf O Hf O O O O Hf O O O Hf O O Hf Hf O O O O O O O Hf O O O Hf Hf Hf O O O O O O O O Hf O O O Hf Hf Hf O Hf O Hf O O Hf O O O O Hf Hf Hf O O In In O O In O O O In O O La O In O In O La O O", "tags": "01011101001011010000100101111100011100000000010100001111011111011111100021121221221111222221221111221121121221112112212122112112122221121122122111111111111111111111", "positions_angstrom": [[8.918, 8.432, 8.355], [3.059, 0.441, 12.114], [9.775, 1.052, 7.121], [7.678, 9.995, 10.119], [9.908, 8.556, 10.724], [5.485, 0.551, 11.14], [4.837, 8.443, 7.953], [10.116, 7.267, 13.101], [6.283, 1.078, 8.568], [0.777, 1.049, 6.534], [3.155, 9.016, 15.756], [5.702, 6.305, 5.524], [0.594, 0.633, 11.031], [5.29, 6.353, 9.931], [7.134, 6.383, 6.396], [1.441, 0.343, 12.359], [3.78, 4.45, 5.269], [2.109, 9.531, 5.409], [1.842, 8.138, 6.25], [5.511, 2.351, 7.923], [7.305, 5.76, 17.764], [2.535, 3.349, 7.223], [4.111, 5.93, 5.92], [8.376, 3.517, 10.401], [6.579, 3.515, 7.7], [0.986, 9.348, 12.714], [0.248, 1.721, 9.929], [4.458, 3.552, 11.866], [10.04, 8.702, 12.335], [8.524, 8.6, 9.899], [4.159, 5.885, 7.544], [8.142, 3.76, 7.422], [2.794, 3.078, 8.792], [0.916, 2.989, 13.429], [3.048, 4.289, 11.514], [9.321, 7.028, 14.486], [8.94, 2.442, 6.822], [2.239, 0.499, 6.107], [9.228, 8.556, 6.764], [8.087, 7.658, 5.995], [5.133, 6.892, 8.387], [8.111, 5.044, 6.397], [3.501, 2.99, 5.958], [4.367, 2.756, 8.992], [4.866, 2.257, 6.448], [9.876, 2.895, 10.658], [2.849, 6.98, 5.601], [7.607, 4.797, 11.16], [3.508, 9.333, 8.282], [3.264, 0.193, 7.388], [6.653, 6.576, 7.939], [2.259, 8.384, 7.819], [7.605, 7.408, 10.502], [2.928, 5.772, 12.127], [1.88, 3.368, 12.214], [4.158, 10.034, 11.312], [0.204, 7.961, 6.307], [2.674, 4.288, 9.901], [7.406, 2.212, 10.592], [1.686, 8.61, 15.258], [4.637, 8.786, 12.169], [0.956, 1.358, 13.508], [8.663, 4.085, 8.933], [6.753, 0.81, 10.1], [3.553, 9.703, 9.842], [6.024, 6.502, 12.417], [6.595, 6.215, 10.964], [1.67, 2.047, 9.252], [9.944, 3.626, 13.209], [9.102, 10.183, 6.512], [2.8, 1.732, 5.176], [9.939, 0.973, 8.741], [10.632, 8.342, 23.182], [8.484, 3.13, 19.254], [1.786, 5.493, 16.398], [7.132, 3.095, 23.184], [3.358, 2.989, 17.595], [1.885, 4.388, 23.556], [3.632, 1.619, 21.795], [10.786, 8.091, 17.73], [10.63, 9.594, 21.598], [3.632, 3.093, 23.182], [7.103, 1.67, 19.114], [10.732, 9.351, 19.417], [7.192, 8.613, 17.59], [8.348, 4.47, 13.963], [8.882, 1.949, 23.609], [3.632, 6.87, 21.797], [7.133, 6.869, 21.796], [8.881, 9.638, 23.556], [8.882, 5.757, 22.084], [0.394, 2.964, 17.829], [10.633, 6.872, 21.793], [1.881, 1.947, 23.607], [1.894, 1.62, 18.452], [5.757, 0.294, 19.883], [3.645, 0.503, 18.297], [7.695, 1.648, 15.339], [3.632, 8.344, 23.184], [5.382, 1.947, 23.608], [1.79, 0.267, 20.017], [7.807, 6.504, 14.162], [10.632, 1.621, 21.796], [1.73, 5.515, 19.782], [1.961, 3.02, 19.854], [5.383, 7.197, 23.608], [7.149, 4.732, 19.468], [7.131, 9.593, 21.6], [10.631, 4.344, 21.602], [8.526, 0.317, 19.78], [7.111, 9.094, 19.539], [0.142, 4.249, 16.296], [7.134, 8.342, 23.183], [1.968, 8.23, 19.599], [1.443, 3.433, 14.912], [5.378, 4.388, 23.557], [8.879, 4.389, 23.558], [8.965, 8.248, 19.618], [7.132, 1.62, 21.797], [5.253, 8.244, 19.395], [8.884, 7.197, 23.609], [5.382, 0.507, 22.084], [0.515, 0.168, 17.854], [5.694, 3.154, 19.227], [3.632, 4.344, 21.598], [3.772, 4.196, 19.407], [10.524, 4.179, 19.505], [1.881, 0.508, 22.081], [5.358, 5.511, 20.029], [5.382, 5.758, 22.084], [5.381, 9.638, 23.557], [8.881, 0.508, 22.083], [7.132, 4.342, 21.6], [3.701, 5.671, 18.062], [3.636, 9.375, 19.438], [1.88, 9.638, 23.554], [8.693, 3.475, 15.696], [8.945, 5.501, 20.052], [3.632, 9.592, 21.599], [10.632, 3.093, 23.184], [1.82, 6.682, 18.075], [1.881, 5.758, 22.084], [1.881, 7.197, 23.609], [9.191, 0.538, 15.45], [8.862, 7.19, 17.698], [5.235, 2.235, 13.19], [9.18, 8.144, 15.618], [4.548, 2.726, 15.072], [4.589, 1.373, 16.626], [10.332, 5.512, 17.923], [4.651, 5.7, 15.118], [3.29, 8.36, 17.326], [10.615, 9.677, 16.02], [8.716, 9.428, 12.876], [7.142, 2.973, 13.69], [5.39, 7.028, 17.054], [9.897, 5.64, 15.054], [3.369, 4.273, 15.8], [6.707, 1.428, 17.131], [4.165, 6.743, 13.363], [3.309, 0.105, 15.68], [6.646, 8.893, 13.526], [4.426, 8.31, 14.943], [6.272, 0.594, 14.256]]}, "run_times": ["melt and quench of 2 cells with the learned potential PET-MAD, 64 runs (164 atoms): 2,007 to 5,425 s each on 4 vCPUs (AMD EPYC, Intel Xeon).", "r²SCAN relaxation, 127 runs (164 atoms): 134 to 1,088 s each on 16 vCPUs (AMD EPYC, Intel Xeon).", "HSE06 single point, 4 runs (164 atoms): 428 to 749 s each on 16 vCPUs (AMD EPYC)."]}